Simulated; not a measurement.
{"formula": "Sn2Te5", "space_group": "C2/m", "property": "spin–orbit splittings at the band edges", "method": {"name": "r²SCAN with spin–orbit coupling", "program": "dft", "known_error": "In our tests on 11 semiconductors with no atom heavier than tellurium, r²SCAN's split-off energies were typically 5% under the measured ones (in Carrier and Wei, arXiv:cond-mat/0403409), while its gaps are usually too narrow, and its spin splittings have had only one test against measurement (Sakano et al., arXiv:1205.3005)."}, "notes": ["The bands, and so the gap, were made self-consistent with spin–orbit coupling, with no atom moved.", "The crystal has an inversion, which with time reversal keeps every level twofold, so no band's spins are split.", "Coordinates of k are in the reciprocal axes of the conventional cell."], "caution": "Some of these results are doubtful; see the notes after them.", "values": {"r²SCAN_gap_without_the_coupling_eV": 0.18, "r²SCAN_gap_with_the_coupling_eV": 0.13, "valence_top_at": "zone-boundary point k = (0, 0, 0.5)", "conduction_bottom_at": "zone-boundary point k = (1, 0, 0)", "valence_spin_splitting_meV": 0, "valence_spin_splitting_coefficient_α_eV_Å": 0, "conduction_spin_splitting_meV": 0, "conduction_spin_splitting_coefficient_α_eV_Å": 0}, "structure": {"cell": {"a": 14.416, "b": 4.288, "c": 9.674, "beta": 124.95}, "sites": [["Sn", "4i", 0.3779, 0, 0.6387], ["Te", "2a", 0, 0, 0], ["Te", "4i", 0.1192, 0, 0.5708], ["Te", "4i", 0.3899, 0, 0.0873]], "relaxed_in": "r²SCAN+rVV10", "starting_structure": "a calculated one from the Alexandria database"}, "ground_state": {"method": "r²SCAN+rVV10", "program": "dft", "energy_above_hull_meV_per_atom": 74, "magnetic_order": "none"}, "notes_on_the_results": {"notes": ["In so narrow a gap the coupling may have inverted the bands, which this calculation doesn't check.", "Without the coupling, neither edge is a threefold level that lies clear of the other bands, so no split-off energy is given.", "The remaining notes are on the crystal's structure and ground state.", "In r²SCAN+rVV10, a gap as narrow as this crystal's is often half the real one, or less."]}, "run_times": {"this_property": ["r²SCAN single point, 2 runs (7 atoms): 6 s (48 k-points) and 16 s (180 k-points) on 4 vCPUs (AMD EPYC).", "r²SCAN single point with band energies (7 atoms, 108 k-points, bands at 169 k-points): 12 s on 16 vCPUs (AMD EPYC).", "r²SCAN single point with band energies (7 atoms, 108 k-points, bands at 27 k-points): 16 s on 4 vCPUs (AMD EPYC).", "r²SCAN+SOC single point with band energies (7 atoms, 81 k-points, with a search for the band edges over many further k-points): 1.9 min on 16 vCPUs (AMD EPYC).", "Together these used 36 vCPU-minutes."]}}